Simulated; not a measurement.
{"formula": "RuIrF6", "space_group": "R-3", "property": "lattice thermal conductivity", "of": {"temperature_K": 300}, "method": {"name": "the phonons' Boltzmann equation with three-phonon, four-phonon and isotope scattering but none by spins, and wave-like tunnelling between branches, on forces from r²SCAN", "program": "The DFT code, phono3py 4.13 and FourPhonon 1.3, with our own scripts for the force constants", "known_error": "In our test of r²SCAN near 300 K on 44 crystals that are bonded in three dimensions, it lay typically 13% above single crystals' measured values and 50% above polycrystals', and one in ten was off by a factor of 2. None of those was a metal or a magnet, or held hydrogen."}, "notes": ["The conductivity is a mean over directions, for the perfect lattice as it is at 0 K, whether or not that survives to this temperature.", "The force constants were fitted to the forces in 170 randomly displaced supercells, with Born charges found by perturbation theory with PBEsol+U, on the crystal as relaxed in that, with a U of 3.5 eV on Ru.", "The forces are those of the ferromagnetic state that was calculated, at 0 K. Heat that the spins carry is left out, and so is their scattering of phonons. That scattering would lower the lattice's part, above all where the spins are disordered. In our test at 300 K, MnF₂, MnO and MnTe, and NiO and Fe₂O₃ with a U, came out at 0.7 to 1.4 times their measured conductivities, but Cr₂O₃ at 3.4 times.", "The strongest bonds set the cubic forces' share, which says little of a loosely held atom.", "The carriers' medians are weighted by the heat that each mode carries, and that of the free path needn't be the product of the other two. These medians follow whichever modes still carry the heat, so more scattering can raise them.", "Branches are counted from the lowest at each wavevector.", "The phonons' mesh has 1,089 wavevectors, and a listed mode's share of the heat is that of all its equivalent wavevectors together. The modes nearest Γ also stand for the longer waves that the mesh misses, so their shares, and those of the lowest frequencies, depend on the mesh.", "Tunnelling between branches is in the conductivity, and is left out of the shares of the heat and of the medians.", "The crystal is taken as perfectly ordered, and any mixing of its elements on one kind of site, as in a solid solution, would usually lower the conductivity, and greatly if their masses differ widely.", "The heat capacity and the diffusivity too are the vibrations' alone.", "Wavevectors q are in the reciprocal axes of the conventional cell.", "The values leave out spin–orbit coupling.", "The remaining notes are on the crystal's structure and ground state.", "The magnetic orders were compared without spin–orbit coupling, which is strong on Ru, and can change which is lowest.", "r²SCAN can choose the wrong magnetic order, or give one to a crystal that really has none."], "caution": "The crystal's structure or ground state is in some doubt; see the notes after the results.", "values": {"conductivity_W_per_m_K": 18, "conductivity_by_axis_W_per_m_K": {"a": 16, "b": 16, "c": 23}, "isotopically_pure_conductivity_W_per_m_K": 18, "conductivity_in_100_nm_grains_W_per_m_K": 11, "conductivity_by_axis_within_one_100_nm_grain_W_per_m_K": {"a": 10, "b": 10, "c": 14}, "frequency_below_which_heat_is_carried_in_100_nm_grains_cm-1": {"50%": 80, "90%": 182}, "percent_of_heat_by_the_lowest_three_branches_in_100_nm_grains": 82, "lattice_thermal_diffusivity_mm2_per_s": 6.7, "isochoric_heat_capacity_MJ_per_m3_K": 2.74, "heat_carriers": {"median_free_path_nm": 55, "median_speed_km_per_s": 3.2, "median_lifetime_ps": 15, "percent_of_heat_capacity_that_carries_half_the_heat": 2.5}, "frequency_below_which_heat_is_carried_cm-1": {"50%": 67, "90%": 138}, "percent_of_heat_by_frequency_cm-1": {"0 to 20": 7, "20 to 40": 18, "40 to 60": 19, "60 to 80": 20, "80 to 100": 16, "100 to 120": 9, "120 to 140": 2, "140 to 160": 2, "160 to 180": 2, "180 to 200": 2, "over 200": 5}, "percent_of_heat_by_branch": {"1": 33, "2": 32, "3": 23, "4": 1, "5": 1, "6": 2, "7 to 24": 7}, "modes_that_carry_the_most_heat": [{"branch": 2, "at": "q = (1/11, 0, 0)", "equivalent_wavevectors": 6, "frequency_cm-1": 17, "speed_km_per_s": 3.5, "lifetime_ps": 110, "percent_of_heat": 2.9}, {"branch": 3, "at": "q = (1/11, 0, 0)", "equivalent_wavevectors": 6, "frequency_cm-1": 28, "speed_km_per_s": 4.8, "lifetime_ps": 58, "percent_of_heat": 2.8}, {"branch": 1, "at": "q = (1/11, 0, 0)", "equivalent_wavevectors": 6, "frequency_cm-1": 16, "speed_km_per_s": 2.9, "lifetime_ps": 130, "percent_of_heat": 2.4}, {"branch": 1, "at": "q = (0, 1/11, 1/3)", "equivalent_wavevectors": 6, "frequency_cm-1": 20, "speed_km_per_s": 2.9, "lifetime_ps": 100, "percent_of_heat": 1.8}, {"branch": 2, "at": "q = (0, 1/11, 1/3)", "equivalent_wavevectors": 6, "frequency_cm-1": 21, "speed_km_per_s": 2.7, "lifetime_ps": 94, "percent_of_heat": 1.5}, {"branch": 3, "at": "q = (0, 1/11, 1/3)", "equivalent_wavevectors": 6, "frequency_cm-1": 53, "speed_km_per_s": 5.0, "lifetime_ps": 21, "percent_of_heat": 1.1}, {"branch": 3, "at": "q = (1/11, 0, 1/3)", "equivalent_wavevectors": 6, "frequency_cm-1": 44, "speed_km_per_s": 4.2, "lifetime_ps": 30, "percent_of_heat": 1.1}, {"branch": 2, "at": "q = (2/11, −1/11, 1/3)", "equivalent_wavevectors": 6, "frequency_cm-1": 34, "speed_km_per_s": 3.7, "lifetime_ps": 44, "percent_of_heat": 1.0}], "heat_capacity_weighted_anharmonic_linewidth_percent_of_frequency": 1.9, "cubic_forces_at_classical_thermal_displacements_percent_of_harmonic": 17, "four_phonon_percent_of_heat_carrying_phonons_scattering": 10, "tunnelling_percent_of_conductivity": 2}, "structure": {"cell": {"a": 4.968, "c": 13.674}, "sites": [["Ru", "3a", 0, 0, 0], ["Ir", "3b", 0, 0, 0.5], ["F", "18f", 0.0036, 0.3388, 0.7511]], "relaxed_in": "r²SCAN", "starting_structure": "a calculated one from the Alexandria database"}, "ground_state": {"method": "r²SCAN", "program": "dft", "energy_above_hull_meV_per_atom": 20, "magnetic_order": "ferromagnetic", "kind_of_order_is_decided_in_this_method": false}, "notes_on_the_results": {"notes": ["The conductivity would be 11% higher without four-phonon scattering, and unchanged in the relaxation-time approximation.", "Our own correction for the longest sound waves, which phono3py's mesh samples poorly, gives 8% of the conductivity.", "The grains' walls are taken to scatter every phonon. The conductivity in grains includes 0.36 W/(m K) of tunnelling, which was calculated again with the walls' scattering added to the modes' widths. The values by axis within one grain include tunnelling.", "By the fitted force constants, the lowest optical mode at Γ is 158 cm⁻¹, with 100% of its kinetic energy on F; and the lowest mode of the waves that double the cell, at q = (0, 1/2, 1), is 77 cm⁻¹, with 55% of its kinetic energy on Ir, 24% on Ru and 21% on F. A mode can be low because its atoms are heavy, so these shares needn't show which atom is held most loosely.", "A separate calculation of its harmonic spectrum, by frozen waves, found no imaginary mode at its own wavevectors.", "The remaining notes are on the crystal's structure and ground state.", "The magnetic order is undecided, since the lowest states are too close to rank with confidence.", "Without a U, the gap in r²SCAN of a compound with moments on an open d shell can be several times too narrow."]}, "run_times": {"this_property": ["Drawing of randomly displaced supercells: 2 s on 4 vCPUs (AMD EPYC).", "r²SCAN single point, 158 runs (spin-polarised): from 8 s (32 atoms, 12 k-points) to 61 s (40 atoms, 50 k-points) on 16 vCPUs (AMD EPYC), summing to 51 min.", "r²SCAN single point, 16 runs (24 atoms, 18 k-points, spin-polarised): 24 to 38 s each on 4 vCPUs (AMD EPYC), summing to 8.2 min.", "PBEsol+U single point, 5 runs (8 atoms, spin-polarised): from 5 s (4×4×4 k-mesh, light settings) to 15 s (432 k-points) on 4 vCPUs (AMD EPYC), summing to 39 s.", "PBEsol+U search for the lowest filling of the orbitals, 2 runs (8 atoms, 3×3×3 k-mesh, spin-polarised, light settings): 3 to 13 s each on 4 vCPUs (AMD EPYC).", "PBEsol+U relaxation (8 atoms, 98 k-points, spin-polarised, 6 steps): 12 s on 4 vCPUs (AMD EPYC).", "PBEsol+U single point with band energies, 3 runs (8 atoms, 432 k-points, spin-polarised): from 14 s (bands at 38 k-points) to 20 s (bands at 140 k-points) on 4 vCPUs (AMD EPYC), summing to 50 s.", "PBEsol+U DFPT permittivity and Born charges with their ground state (8 atoms, 245 k-points, further k-points of its own for the field's response, spin-polarised): 29 s on 16 vCPUs (AMD EPYC).", "phono3py and FourPhonon, phonon Boltzmann transport with three-phonon scattering and randomly sampled four-phonon processes, after a fit of force constants to given forces (8 atoms, 1,089 three-phonon q-points): 3.3 min on 16 vCPUs (AMD EPYC).", "Together these used 15 vCPU-hours."]}}